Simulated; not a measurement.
{"formula": "WIr3", "space_group": "P6_3/mmc", "property": "electron–phonon coupling and superconductivity", "method": {"name": "Harmonic phonons and their coupling to the electrons by linear response in PBEsol, with spin–orbit coupling, and then the isotropic Eliashberg equations, with an assumed μ* of 0.13, the conventional value (arXiv:cond-mat/9604124), which we take at the phonons' root mean square energy", "program": "dft", "known_error": "In our tests on 11 heavy superconductors it gave 0.4 to 3.4 times the measured transition temperatures, and typically 0.8 times."}, "notes": ["The mesh of phonons stands for a supercell 13 Å wide. The electrons' smearing of 0.4 eV, with which the phonons were calculated, can hide a weak charge-density wave. For the sums over the Fermi surface, the phonons and their coupling were interpolated onto a much denser mesh.", "A transition temperature of zero means that none was found down to 0.1 K.", "Our own script gets the gap at 0 K, which is Δ and not 2Δ, from the isotropic transition by Mitrović's fit, the coherence length from that gap, and the penetration depth from λ and the plasma energy, as means over directions for a crystal without defects.", "It's in PBEsol since we don't run r²SCAN's linear response with spin–orbit coupling."], "caution": "Some of these results are doubtful; see the notes after them.", "structure": {"cell": {"a": 5.508, "c": 4.397}, "sites": [["W", "2c", "1/3", "2/3", 0.25], ["Ir", "6h", 0.8336, 0.6672, 0.25]], "relaxed_in": "r²SCAN", "starting_structure": "a measured one from the Crystallography Open Database"}, "values": {"electron_phonon_coupling_lambda": 0.36, "lambda_by_the_element_that_moves": {"W": 0.09, "Ir": 0.28}, "three_lowest_branches_share_of_lambda_percent": 11, "most_strongly_coupled_share_of_the_zone_that_gives_half_of_lambda_percent": 47, "superconducting_temperature_K": 0.16, "superconducting_temperature_at_other_mu_star_K": {"0.10": 0.48, "0.16": 0}, "superconducting_temperature_anisotropic_K": 0.17, "superconducting_temperature_by_mcmillans_formula_K": 0.18, "superconducting_temperature_by_allen_and_dynes_formula_K": 0.18, "superconducting_gap_meV": 0.025, "london_penetration_depth_nm": 50, "coherence_length_nm": 2900, "sommerfeld_coefficient_with_phonon_enhancement_mJ_per_K2_per_mol_of_formula_units": 6.9, "states_of_both_spins_at_fermi_level_per_eV_per_atom": 0.54, "plasma_energy_eV": 4.6, "root_mean_square_fermi_speed_1e6_m_per_s": 0.46, "coupling_weighted_logarithmic_mean_phonon_energy_meV": 19, "coupling_weighted_root_mean_square_phonon_energy_meV": 20, "lambda_times_mean_square_phonon_energy_meV2": 140, "phonon_energy_below_which_half_of_lambda_lies_meV": 19, "highest_phonon_energy_meV": 27}, "ground_state": {"method": "r²SCAN", "program": "dft", "energy_above_hull_meV_per_atom": 0, "magnetic_order": "none"}, "notes_on_the_results": {"notes": ["The values aren't for the structure given, but for the one to which it relaxes again in PBEsol without spin–orbit coupling, where its volume is 1.0% smaller.", "The anisotropic transition temperature is from equations that let the gap vary over the Fermi surface, and follow the density of states away from the Fermi level. At a quarter of that temperature, the middle 90% of the states at the Fermi level have gaps of 0.021 to 0.028 meV, a spread of 28% of their mean. With a transition under 1 K, that spread is unsure, and isn't among the values.", "With an eighth of the points on the mesh for the Fermi surface, λ comes out within 1%, and the transition within 0.1 K. The full mesh's density of states is within 3% of the converged one. The phonons' own mesh wasn't refined. The phonons were calculated directly at none of the wavevectors that would double the primitive cell, so an instability there could be missed."]}, "run_times": {"this_property": ["PBEsol single point, 2 runs (8 atoms): 6 s (96 k-points) and 12 s (891 k-points) on 4 vCPUs (AMD EPYC).", "PBEsol relaxation (8 atoms, 441 k-points, 6 steps): 14 s on 4 vCPUs (AMD EPYC).", "PBEsol+SOC DFPT electron–phonon coupling with its ground state, Boltzmann resistivity and Eliashberg equations (8 atoms, 9×9×9 k-mesh, 3×3×3 q-mesh, 20×20×20 fine k- and q-mesh): 36 min on 60 vCPUs (Intel Xeon).", "Together these used 36 vCPU-hours."]}}